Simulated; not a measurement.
{"formula": "RbSiSe3", "space_group": "P-1", "property": "relaxed structure and formation energy", "method": {"name": "r²SCAN+rVV10", "program": "dft"}, "notes": ["A learned potential took the relaxation's first steps, and DFT finished it. No distortion of lower symmetry was looked for, except any that an order of spins or orbitals brings, so the crystal may be unstable against one.", "The hull is built from a list of measured and predicted phases of these elements, in the same method. Most of those were relaxed by a learned potential and then loosely by DFT, which in a few left the potential's cell as it was.", "A label such as Se1 counts that element's sites, in the structure's order.", "The formation energy is relative to bcc Rb, diamond Si and trigonal Se.", "Our list of phases has no other structure of this formula, so none was compared.", "The gap in r²SCAN+rVV10 is typically 20 to 30% too narrow, by our tests."], "structure": {"cell": {"a": 6.773, "b": 7.249, "c": 7.265, "alpha": 103.9, "beta": 100.78, "gamma": 114.94}, "sites": [["Rb", "2i", 0.2241, 0.3391, 0.1812], ["Si", "2i", 0.1468, 0.8871, 0.4395], ["Se", "2i", 0.1928, 0.6613, 0.6013], ["Se", "2i", 0.2427, 0.2155, 0.678], ["Se", "2i", 0.3013, 0.8962, 0.1989]], "relaxed_in": "r²SCAN+rVV10", "before_relaxation": {"source": "a calculated one from the Alexandria database", "space_group": "P-1", "cell": {"a": 6.901, "b": 7.327, "c": 7.741, "alpha": 104, "beta": 102.39, "gamma": 114.48}, "sites": [["Rb", "2i", 0.2086, 0.3437, 0.1794], ["Si", "2i", 0.1494, 0.8926, 0.4471], ["Se", "2i", 0.1977, 0.6622, 0.5937], ["Se", "2i", 0.2397, 0.2147, 0.6816], ["Se", "2i", 0.3063, 0.9128, 0.2236]]}}, "values": {"formation_energy_eV_per_atom": -0.839, "energy_above_hull_meV_per_atom": 35, "cohesive_energy_eV_per_atom": 3.59, "band_gap_eV": 1.81, "gap_is_direct": false, "least_direct_gap_eV": 1.95, "density_g_per_cm3": 3.92, "volume_Å3_per_atom": 29.66, "magnetic_order": "none", "dimensions_of_bonding": 3, "is_polar": false, "nearest_neighbours_Å": {"Si–Se": 2.2, "Rb–Se": 3.42}, "neighbours": {"Rb": "9 Se at 3.42 to 3.97 Å [1 more Se at 4.44 Å]", "Si": "4 Se (1 at 2.20, 2 at 2.32 and 1 at 2.33 Å) [SiSe₄ tetrahedron, angles 94 to 118°]", "Se1": "1 Si at 2.32 Å, 1 Se at 2.49 Å (Si–Se–Se 95°) and 3 Rb (1 at 3.47, 1 at 3.48 and 1 at 3.97 Å)", "Se2": "2 Si at 2.32 and 2.33 Å (86° apart) and 3 Rb (1 at 3.42, 1 at 3.59 and 1 at 3.92 Å)", "Se3": "1 Si at 2.20 Å and 3 Rb (1 at 3.48, 1 at 3.49 and 1 at 3.81 Å)"}, "shortest_distances_of_other_pairs_Å": {"Si–Si": 3.18}, "lowest_mixture_of_other_formulas": [{"formula": "Rb2Si2Se5", "space_group": "C2/c", "share_of_atoms": 0.9, "formation_energy_eV_per_atom": -0.971, "structure_is_from": "the Materials Project"}, {"formula": "Se", "share_of_atoms": 0.1}], "energy_above_that_mixture_meV_per_atom": 35}, "notes_on_the_results": {"notes": ["Through its 4 Se, Si shares an edge with 1 Si. That count leaves out Rb.", "No moments survive from a start with parallel spins.", "The band gap is indirect, from the zone-boundary point k = (0.5, 0, −0.5) to a point near k = (0, 0.14, 0.06). The least direct gap lies at a point near k = (0.06, −0.16, 0.03). Here k is in the reciprocal axes of the conventional cell."], "on_the_method": {"known_error": "On compounds with a large volume per atom in our tests, it missed measured formation enthalpies by 0.06 eV per atom and volumes by 1.7% on average. Its competing phases and elements may have used any of our builds. Put on one zero, their energies agreed within 0.13 meV per atom in nine of ten, but about one magnetic run in fifty ended in another state."}}, "run_times": {"relaxation_and_ground_state": ["The learned potential PET-MAD, first guess at the structure, which DFT may not use (10 atoms): 16 s on 4 vCPUs (AMD EPYC).", "r²SCAN+rVV10 single point, 2 runs (10 atoms): 5 s (150 k-points) and 11 s (36 k-points, spin-polarised) on 16 vCPUs.", "r²SCAN+rVV10 relaxation (10 atoms, 36 k-points, 9 steps): 7 s on 16 vCPUs (AMD EPYC).", "r²SCAN+rVV10 single point with band energies, 2 runs (10 atoms, 36 k-points): 6 s (bands at 125 k-points) and 12 s (bands at 61 k-points) on 16 vCPUs.", "Together these used 12 vCPU-minutes."]}}